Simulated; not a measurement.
{"formula": "GdLuO3", "space_group": "Pnma", "property": "relaxed structure and formation energy", "method": {"name": "r²SCAN", "program": "dft", "known_error": "On oxides and halides in our tests, it missed measured formation enthalpies by 0.07 eV per atom and volumes by 1% on average. Its competing phases and elements may have used any of our builds. Put on one zero, their energies agreed within 0.13 meV per atom in nine of ten, but about one magnetic run in fifty ended in another state."}, "notes": ["A learned potential took the relaxation's first steps, and DFT finished it. No distortion of lower symmetry was looked for, except any that an order of spins or orbitals brings, so the crystal may be unstable against one.", "The hull is built from a list of measured and predicted phases of these elements, in the same method. Most of those were relaxed by a learned potential and then loosely by DFT, which in a few left the potential's cell as it was.", "A label such as O1 counts that element's sites, in the structure's order.", "The formation energy is relative to ferromagnetic hcp Gd, hcp Lu (ferromagnetic in r²SCAN, unlike the real metal; the moments lower that metal by about 25 meV per Lu atom) and O₂ molecules.", "The relaxed crystal is itself among the listed phases, one from the Materials Project.", "The gap in r²SCAN is typically 20 to 30% too narrow, by our tests.", "r²SCAN can choose the wrong magnetic order, or give one to a crystal that really has none."], "structure": {"cell": {"a": 5.905, "b": 8.263, "c": 5.632}, "sites": [["Gd", "4c", 0.0563, 0.25, 0.4805], ["Lu", "4a", 0, 0, 0], ["O", "4c", 0.4319, 0.25, 0.6406], ["O", "8d", 0.191, 0.5742, 0.6874]], "relaxed_in": "r²SCAN", "before_relaxation": {"source": "a calculated one from the Materials Project", "space_group": "Pnma", "cell": {"a": 5.931, "b": 8.264, "c": 5.673}, "sites": [["Gd", "4c", 0.0543, 0.25, 0.4863], ["Lu", "4a", 0, 0, 0], ["O", "4c", 0.4348, 0.25, 0.6333], ["O", "8d", 0.1861, 0.5691, 0.6822]]}}, "values": {"formation_energy_eV_per_atom": -3.745, "energy_above_hull_meV_per_atom": 46, "cohesive_energy_eV_per_atom": 7.12, "band_gap_eV": 4.31, "gap_is_direct": false, "least_direct_gap_eV": 4.37, "density_g_per_cm3": 9.19, "volume_Å3_per_atom": 13.74, "magnetic_order": "antiferromagnetic", "kind_of_order_is_decided_in_this_method": true, "net_moment_μB_per_formula_unit": 0.0, "dimensions_of_bonding": 3, "is_polar": false, "nearest_neighbours_Å": {"Lu–O": 2.18, "Gd–O": 2.26}, "neighbours": {"Gd": "8 O (6 at 2.26 to 2.66 and 2 at 3.03 Å) [1 more O at 3.57 Å]", "Lu": "6 O (2 at 2.18, 2 at 2.20 and 2 at 2.25 Å) [LuO₆ octahedron, angles 86 to 94°]", "O1": "2 Lu at 2.25 Å and 2 Gd at 2.26 and 2.39 Å", "O2": "2 Lu at 2.18 and 2.20 Å and 3 Gd (1 at 2.27, 1 at 2.66 and 1 at 3.03 Å)"}, "shortest_distances_of_other_pairs_Å": {"Gd–Lu": 3.34, "Gd–Gd": 3.93}, "lowest_mixture_of_other_formulas": [{"formula": "Gd2O3", "space_group": "Ia-3", "share_of_atoms": 0.5, "formation_energy_eV_per_atom": -3.722, "structure_is_from": "the Materials Project"}, {"formula": "Lu2O3", "space_group": "Ia-3", "share_of_atoms": 0.5, "formation_energy_eV_per_atom": -3.86, "structure_is_from": "the Materials Project"}], "energy_above_that_mixture_meV_per_atom": 46}, "notes_on_the_results": {"notes": ["Through its 8 O, Gd shares faces with 2 Lu, edges with 4 Gd and 4 Lu, and corners with 6 Gd and 2 Lu. Through its 6 O, Lu shares faces with 2 Gd, edges with 4 Gd, and corners with 2 Gd and 6 Lu (Lu–O–Lu 133 to 138°).", "Another structure of this formula, one built by analogy with a form of GdErO₃, in space group C2, lies 35 meV per atom below the crystal. That structure has a formation energy of −3.780 eV per atom and 14.8 Å³ per atom, and is listed with 40 atoms in its primitive cell. On its own mesh of k-points, that structure's gap is 4.0 eV in r²SCAN (a full calculation may find another magnetic order, and a gap that differs by about 1 eV).", "The band gap is indirect, from Γ to the zone-boundary point k = (0.5, 0.5, 0.5). The least direct gap lies at Γ. Here k is in the reciprocal axes of the conventional cell."]}, "run_times": {"relaxation_and_ground_state": ["The learned potential PET-OMat, first guess at the structure, which DFT may not use (20 atoms): 9 s on 4 vCPUs (AMD EPYC).", "r²SCAN single point, 7 runs (20 atoms, spin-polarised): from 11 s to 30 s (both of those: 36 k-points, light settings) on 4 vCPUs (AMD EPYC), summing to 2.0 min.", "r²SCAN single point, 12 runs (spin-polarised): from 10 s (40 atoms, 16 k-points, light settings) to 37 s (20 atoms, 150 k-points) on 16 vCPUs (AMD EPYC), summing to 3.3 min.", "r²SCAN relaxation (20 atoms, 36 k-points, spin-polarised, 7 steps): 16 s on 16 vCPUs (AMD EPYC).", "r²SCAN single point with band energies, 2 runs (20 atoms, 150 k-points, spin-polarised): 28 s (bands at 15 k-points) and 58 s (bands at 72 k-points) on 16 vCPUs (AMD EPYC).", "Together these used 89 vCPU-minutes."]}}